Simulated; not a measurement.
{"formula": "MnFeF5", "space_group": "C2/c", "property": "effective masses", "method": {"name": "r²SCAN+U without spin–orbit coupling or phonons, as the bare bands' conductivity masses, averaged over each edge's carriers at 300 K", "program": "The DFT code and BoltzTraP2 26.3.1"}, "notes": ["A carrier's mass is the harmonic mean over directions.", "The distance to the next band is the least at one k-point, among the states within 0.1 eV of the edge.", "A density-of-states mass is that of one band with both spins which would hold as many carriers.", "The moments are held in their order, which a real crystal may have lost at 300 K. Another order, even of nearly the same energy, can halve or double a heavy mass.", "Values are capped at 50 mₑ. A heavier mass is only rough, and the interpolation's noise can make it far too light.", "These masses can depend strongly on the U, and with the same U two codes differed by a quarter in one of our tests. Real carriers in such a crystal may hop as small polarons, which are left out.", "Coordinates of k are in the reciprocal axes of the conventional cell.", "The remaining notes are on the crystal's structure and ground state.", "A non-collinear magnetic order, of which none was calculated, may be lower.", "In our tests on five chlorides and bromides, the gap in r²SCAN with a U was up to 1.5 eV too narrow. We have tested no fluoride, whose gap may be several eV too narrow.", "r²SCAN+U can choose the wrong magnetic order, or give one to a crystal that really has none."], "caution": "Some of these results are doubtful; see the notes after them.", "structure": {"cell": {"a": 8.672, "b": 6.299, "c": 7.5, "beta": 115.89}, "sites": [["Mn", "4e", 0, 0.4653, 0.25], ["Fe", "4a", 0, 0, 0], ["F", "4e", 0, 0.1034, 0.25], ["F", "8f", 0.0216, 0.2998, 0.9613], ["F", "8f", 0.242, 0.0367, 0.6308]], "relaxed_in": "r²SCAN+U (U = 1.7 eV on Mn and 2.5 eV on Fe)", "starting_structure": "a calculated one from the Alexandria database"}, "values": {"electron_mass_mₑ": 16, "electron_masses_by_direction_mₑ": {"along c": 6.2, "along b": 45, "normal to the bc plane": "over 50"}, "electron_density_of_states_mass_mₑ": 13, "effective_density_of_conduction_states_at_300_K_per_cm3": 1.2e+21, "conduction_bottom_at": "zone-boundary point k = (0.5, 0.5, 0)", "distance_to_the_next_conduction_band_of_its_spin_eV": 0.01, "distance_to_the_conduction_bottom_of_the_other_spin_eV": 3.06, "hole_mass_mₑ": 1.7, "hole_masses_by_direction_mₑ": {"normal to the bc plane": 0.76, "along b": 3.8, "along c": 6.4}, "hole_density_of_states_mass_mₑ": 2.1, "effective_density_of_valence_states_at_300_K_per_cm3": 7.5e+19, "valence_top_at": "Γ", "distance_to_the_next_valence_band_of_its_spin_eV": 0.38, "distance_to_the_valence_top_of_the_other_spin_eV": 1.99}, "ground_state": {"method": "r²SCAN+U", "program": "dft", "energy_above_hull_meV_per_atom": 17, "magnetic_order": "ferrimagnetic"}, "notes_on_the_results": {"notes": ["Electrons, whose edge lies at the zone-boundary point k = (0.5, 0.5, 0): 6.20 mₑ along c, 45.0 along b and 350 normal to the bc plane, with a harmonic mean of 16.1. Their density-of-states mass, that of one band with both spins which would hold as many carriers as all their valleys do, is 13.1 mₑ. At the edge's own wavevector, the next band of its spin lies 0.07 eV higher. Among the states within 0.1 eV of the edge, that vertical distance falls to about 0.01 eV. The other spin's edge lies about 3.06 eV higher."], "on_the_method": {"known_error": "We have no test on magnets or on bands as narrow as its electrons', whose masses depend strongly on the functional and the U, and whose real carriers often hop as small polarons."}}, "run_times": {"this_property": ["r²SCAN+U single point with band energies, 5 runs (14 atoms, 288 k-points, spin-polarised): from 26 s (bands at 84 k-points) to 99 s (bands at 320 k-points) on 16 vCPUs (AMD EPYC), summing to 4.0 min.", "BoltzTraP2, band interpolation and Boltzmann transport (14 atoms, 8 bands, 613 irreducible k-points): 15 s on 4 vCPUs (AMD EPYC).", "Together these used 65 vCPU-minutes."]}}